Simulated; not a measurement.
{"formula": "In4AsP3", "space_group": "P-43m", "property": "point defect", "of": {"defect": "interstitial H"}, "method": {"name": "DD-RSH-CAM supercell at one k-point, with the atoms relaxed from where r²SCAN+rVV10 left them after a search in PBEsol, and corrected for its size, with r²SCAN+rVV10's changes of energy in a larger supercell of 96 atoms", "program": "VASP 6.6.1, with our DFT code for the band gap and the permittivities, and pydefect 0.10.1 for the correction", "known_error": "Hydrogen's levels were 0.13 eV from measured ones on average in eight semiconductors; those tests had no larger supercell and no relaxation in the hybrid."}, "notes": ["Charges from +3 to −1 were calculated, in a supercell of 48 atoms whose images lie 10.3 Å apart. There, at one mean-value k-point, away from Γ, VASP relaxed 21 defect structures with PBEsol, and then, with r²SCAN+rVV10, the best at each charge that the defect held. A relaxation stops, often at its first step in the second functional, once it is predicted to gain under 4 meV more in the first or 8 meV in the second, and that gain is counted. One that runs out of steps may have up to 50 meV left. The size correction (after Kumagai and Oba) uses a static permittivity of 13.1.", "Only its likeliest places were calculated, so a lower one may have been missed. Only the nearest neighbours are listed, so longer bonds may be left out.", "A shallow level's depth isn't the hybrid's own, since the model takes its mass and permittivity from the study in r²SCAN."], "caution": "The crystal's structure or ground state is in some doubt; see the notes after the results.", "values": {"host_band_gap_eV": 1.18, "stable_charges": [1, 0], "transition_levels": [{"charges": "+1/0", "above_valence_band_eV": 1.18, "below_conduction_band_eV": 0.0, "kind": "shallow donor"}]}, "structure": {"cell": {"a": 5.934}, "sites": [["In", "4e", 0.2539, 0.2539, 0.2539], ["As", "1a", 0, 0, 0], ["P", "3c", 0, 0.5, 0.5]], "relaxed_in": "r²SCAN+rVV10", "starting_structure": "an ordered model of a disordered alloy, made by putting other elements into a structure from the Materials Project or the Crystallography Open Database and relaxing it with the learned potential PET-OMat"}, "ground_state": {"method": "r²SCAN+rVV10", "program": "our DFT code", "energy_above_hull_meV_per_atom": 4, "magnetic_order": "none"}, "notes_on_the_results": {"notes": ["VASP then relaxed the perfect cell and three of the defect's structures in DD-RSH-CAM, on the same lattice but without dispersion forces. The perfect cell's atoms hardly moved. The valence-band top is the perfect cell's highest level, moved by r²SCAN's step from its k-point to the true top, and the gap of 1.2 eV is DD-RSH-CAM's by our DFT code. DD-RSH-CAM's share of exact exchange falls from 100% at short range to 10% at long range, which is the inverse of the crystal's electronic permittivity, and is half way between at 0.4 Å.", "With r²SCAN+rVV10, VASP also relaxed the states that are stable or nearly so in a larger supercell, of 96 atoms whose images lie 14.5 Å apart, and corrected them likewise. That changed their energies by −0.04 eV at +1, −0.02 eV at 0 and −0.05 eV at −1. DD-RSH-CAM wasn't run in that cell, and its energies at those charges are given the same changes.", "As the Fermi level rises through the gap, the defect's charge goes from +1 to 0. (+1/0) is shallow: no deeper state of its electron was found, and a hydrogen-like model with a calculated band mass of 0.083 free-electron masses binds it by under 0.01 eV. No negative state was found to be stable in the gap (though the crossing (+1/−1) lies only 0.02 eV inside the conduction band).", "Counting from the valence-band top, the study from r²SCAN+rVV10's energies, in HSE06's gap of 1.1 eV, has (+1/−1) at 1.04 eV. That puts (+1/−1) 0.10 eV below HSE06's conduction-band bottom.", "At a charge of +1, it has 1 P at 1.44 Å.", "At a charge of −1 it can rearrange, but the best such structure that was found misses being stable by 0.04 eV where it comes nearest: it has 4 In at 2.17 to 2.52 Å.", "The defect's own relaxation in DD-RSH-CAM gained 0.01 eV at +1, 0.02 eV at 0 and 0.01 eV at −1.", "From H₂ gas at 1000 K and 1 bar, whatever else that would form, H⁺ costs 0.83 eV with the Fermi level at the valence-band top.", "The remaining notes are on the crystal's structure and ground state.", "At its size, the gap in r²SCAN+rVV10 is typically 20 to 40% too narrow, by our tests, and can be under half the real one."]}, "run_times": {"this_property": ["Our DFT code, r²SCAN DFPT permittivity and Born charges with their ground state (8 atoms, 108 k-points, 108-point k-mesh for the density and further k-points of its own for the field's response): 52 s on 4 vCPUs (AMD EPYC).", "Our DFT code, RPA@r²SCAN dielectric matrix at one q-point with its ground state (8 atoms, 4 k-points, 872 empty bands, 150 eV screening cutoff): 10 s on 16 vCPUs (AMD EPYC).", "Our DFT code, DD-RSH-CAM single point (8 atoms, 5×5×5 k-mesh): 33 s on 16 vCPUs (AMD EPYC).", "Our DFT code, r²SCAN single point, 2 runs (8 atoms): 5 s (54 k-points) and 9 s (256 k-points) on 4 vCPUs (AMD EPYC).", "Our DFT code, r²SCAN single point with band energies, 3 runs (8 atoms): from 7 s (108 k-points, bands at 3 k-points) to 14 s (108 k-points, bands at 51 k-points) on 4 vCPUs (AMD EPYC), summing to 28 s.", "Our DFT code, HSE06 single point (8 atoms, 5×5×5 k-mesh): 20 s on 16 vCPUs (AMD EPYC).", "Our DFT code, r²SCAN DFPT Γ-point phonons, permittivity and Born charges with their ground state (8 atoms, 108 k-points, 108-point k-mesh for the density and further k-points of its own for the field's response): 34 s on 16 vCPUs (AMD EPYC).", "pydefect, finite-size charge corrections, 25 runs: 2 to 4 s each on 4 vCPUs, summing to 61 s.", "Its runs, timed or not, include those on the perfect crystal, and the semilocal search for the defect's structures."]}}